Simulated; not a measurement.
{"series": "Se on C's site in 4H-SiC, at each charge, as a scatterer of heat", "what_changes": "the charge", "about": "These values are gathered from the members' own records, and the series may have further members that aren't given here. A pair of members is compared in the methods that have both. The methods disagree on it if two put it in opposite orders, each by more than any stated margin, and it's otherwise too close to tell if one is within that margin. Signs are counted likewise. A percentage is null where the mean size is within the margin. Agreement between methods doesn't show that they're right.", "quantities": [{"quantity": "the thermal resistivity that 1e20 defects per cm³ add at 300 K, in m K/kW", "methods_and_checks": ["Each value is from VASP's force constants in that method, our T-matrix for one defect, and phono3py's Boltzmann equation, with our own sum over the three lowest branches. HSE06 and PBEsol take part of their force constants from r²SCAN, so the three aren't independent. Scattering by free carriers is left out, and for dopants that give them the measured added resistivity is typically four times r²SCAN's. For other impurities r²SCAN's is typically off by a factor of 1.6, either way. Both missed our pass mark of 1.5. Defects nearly always lower the conductivity, so the tally of signs says little here."], "members": [{"member": "a charge of +2", "note": "It's at 2b (0.3333, 0.6667, 0.4381).", "r²SCAN": 3.59, "HSE06": 3.56, "PBEsol": 3.91}, {"member": "a charge of 0", "note": "It's at 2b (0.3333, 0.6667, 0.4381).", "r²SCAN": 3.97, "HSE06": 3.93, "PBEsol": 4.44}], "agreement": {"all methods": {"on_each_member's_sign": {"agree": 2, "disagree": 0}, "on_each_pair's_order": {"agree": 1, "disagree": 0}}, "HSE06 against r²SCAN": {"on_each_member's_sign": {"agree": 2, "disagree": 0}, "on_each_pair's_order": {"agree": 1, "disagree": 0}, "mean_difference": -0.035, "mean_absolute_difference_as_percent_of_the_mean_size": 0.9, "mean_absolute_difference_in_changes_between_members_as_percent_of_their_mean_size": 2.6}, "PBEsol against r²SCAN": {"on_each_member's_sign": {"agree": 2, "disagree": 0}, "on_each_pair's_order": {"agree": 1, "disagree": 0}, "mean_difference": 0.395, "mean_absolute_difference_as_percent_of_the_mean_size": 10.4, "mean_absolute_difference_in_changes_between_members_as_percent_of_their_mean_size": 39.5}}}, {"quantity": "the fall in the conductivity, as a mean over directions, at 300 K with 1e20 defects per cm³, in per cent", "methods_and_checks": ["Each value is from VASP's force constants in that method, our T-matrix for one defect, and phono3py's Boltzmann equation, with our own sum over the three lowest branches. HSE06 and PBEsol take part of their force constants from r²SCAN, so the three aren't independent. Scattering by free carriers is left out, and for dopants that give them the measured added resistivity is typically four times r²SCAN's. For other impurities r²SCAN's is typically off by a factor of 1.6, either way. Both missed our pass mark of 1.5. Defects nearly always lower the conductivity, so the tally of signs says little here."], "members": [{"member": "a charge of +2", "note": "It's at 2b (0.3333, 0.6667, 0.4381).", "r²SCAN": 59.7, "HSE06": 61.8, "PBEsol": 61.8}, {"member": "a charge of 0", "note": "It's at 2b (0.3333, 0.6667, 0.4381).", "r²SCAN": 62.1, "HSE06": 64.1, "PBEsol": 64.8}], "agreement": {"margin": 1.0, "all methods": {"on_each_member's_sign": {"agree": 2, "disagree": 0}, "on_each_pair's_order": {"agree": 1, "disagree": 0}}, "HSE06 against r²SCAN": {"on_each_member's_sign": {"agree": 2, "disagree": 0}, "on_each_pair's_order": {"agree": 1, "disagree": 0}, "mean_difference": 2.05, "mean_absolute_difference_as_percent_of_the_mean_size": 3.4, "mean_absolute_difference_in_changes_between_members_as_percent_of_their_mean_size": 4.2}, "PBEsol against r²SCAN": {"on_each_member's_sign": {"agree": 2, "disagree": 0}, "on_each_pair's_order": {"agree": 1, "disagree": 0}, "mean_difference": 2.4, "mean_absolute_difference_as_percent_of_the_mean_size": 3.9, "mean_absolute_difference_in_changes_between_members_as_percent_of_their_mean_size": 25.0}}}, {"quantity": "the guest's mean stiffness against being moved alone, as a change in per cent from that of the atom that it replaces", "methods_and_checks": ["Each value is from VASP's force constants in that method, our T-matrix for one defect, and phono3py's Boltzmann equation, with our own sum over the three lowest branches. HSE06 and PBEsol take part of their force constants from r²SCAN, so the three aren't independent. Scattering by free carriers is left out, and for dopants that give them the measured added resistivity is typically four times r²SCAN's. For other impurities r²SCAN's is typically off by a factor of 1.6, either way. Both missed our pass mark of 1.5."], "members": [{"member": "a charge of +2", "note": "It's at 2b (0.3333, 0.6667, 0.4381).", "r²SCAN": -13.0, "HSE06": -14.0, "PBEsol": -15.0}, {"member": "a charge of 0", "note": "It's at 2b (0.3333, 0.6667, 0.4381).", "r²SCAN": -21.0, "HSE06": -22.0, "PBEsol": -23.0}], "agreement": {"margin": 2.0, "all methods": {"on_each_member's_sign": {"agree": 2, "disagree": 0}, "on_each_pair's_order": {"agree": 1, "disagree": 0}}, "HSE06 against r²SCAN": {"on_each_member's_sign": {"agree": 2, "disagree": 0}, "on_each_pair's_order": {"agree": 1, "disagree": 0}, "mean_difference": -1.0, "mean_absolute_difference_as_percent_of_the_mean_size": 5.9, "mean_absolute_difference_in_changes_between_members_as_percent_of_their_mean_size": 0.0}, "PBEsol against r²SCAN": {"on_each_member's_sign": {"agree": 2, "disagree": 0}, "on_each_pair's_order": {"agree": 1, "disagree": 0}, "mean_difference": -2.0, "mean_absolute_difference_as_percent_of_the_mean_size": 11.8, "mean_absolute_difference_in_changes_between_members_as_percent_of_their_mean_size": 0.0}}}]}